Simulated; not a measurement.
{"formula": "CaYO(BO3)", "space_group": "Pnma", "property": "phonon spectrum", "method": {"name": "harmonic phonons by finite displacements in r²SCAN", "program": "The DFT code for the forces and phonopy 4.13 for the interpolation, with our own scripts for the force constants and sums", "known_error": "In our tests of r²SCAN on insulators without moments, the highest optical frequency at Γ, without any longitudinal shift, was typically 1.3% from the measured one (91 crystals) and the entropy at 298 K 1.2% (62), with nine in ten within about 6 and 4%, but one soft polar mode was 30% too low."}, "notes": ["The force constants are from frozen waves at 8 distinct wavevectors, on a superlattice that is at least 7 Å across.", "The LO–TO splitting is from Born charges and ε∞ found by perturbation theory with r²SCAN.", "The optical frequencies at Γ are without the shift of the longitudinal modes.", "On a superlattice under 10 Å across the displacements may be off by 5% or more, since it has few of the long waves on which they rest.", "The sums over the modes are given whether or not the crystal survives to each temperature, and leave out anharmonicity and thermal expansion.", "An instability between the calculated wavevectors could be missed, as could a weak one to a uniform strain.", "The Debye temperature is that of a Debye spectrum with the same mean frequency, and can lie far from the usual one, which rests on the sound waves.", "The dispersion's lines are in the reciprocal axes of the conventional cell, and run from Γ up to the wave that doubles the primitive cell. A point with * is interpolated, which is least sure for the lowest branches, and can make a real mode imaginary. At ζ = 0 the longitudinal modes have their shift for that direction. On a superlattice under 10 Å across, a low mode with * can be off by half or more, as one was in our test of HfVGe.", "Wavevectors q are in the reciprocal axes of the conventional cell.", "The remaining notes are on the crystal's structure and ground state.", "The gap in r²SCAN is typically 20 to 30% too narrow, by our tests."], "structure": {"cell": {"a": 10.445, "b": 3.58, "c": 9.599}, "sites": [["Ca", "4c", 0.0834, 0.25, 0.1698], ["Y", "4c", 0.1126, 0.25, 0.5875], ["B", "4c", 0.1997, 0.25, 0.8685], ["O", "4c", 0.0065, 0.25, 0.3856], ["O", "4c", 0.0676, 0.25, 0.8511], ["O", "4c", 0.2511, 0.25, 0.0006], ["O", "4c", 0.2761, 0.25, 0.7502]], "relaxed_in": "r²SCAN", "starting_structure": "a calculated one from the Materials Project"}, "values": {"has_imaginary_modes": false, "highest_frequency_cm-1": 1364, "optical_frequencies_at_gamma_cm-1": [71, 108, 108, 109, 119, 126, 126, 130, 142, 147, 150, 151, 164, 173, 176, 177, 184, 189, 196, 196, 203, 206, 208, 216, 219, 222, 236, 240, 241, 254, 255, 255, 257, 258, 272, 274, 287, 308, 312, 320, 322, 326, 332, 336, 376, 398, 405, 424, 425, 468, 468, 469, 472, 491, 528, 537, 546, 595, 596, 602, 602, 623, 629, 630, 631, 731, 731, 731, 731, 920, 922, 923, 924, 1182, 1202, 1234, 1260, 1265, 1275, 1328, 1346], "highest_longitudinal_frequency_at_gamma_cm-1": 1364, "frequencies_at_zone_boundary_cm-1": {"q = (1/2, 0, 0)": [46, 46, 73, 73, 107, 107, 112, 112, 122, 122, 125, 125, 135, 135, 158, 158, 169, 169, 183, 183, 186, 186, 205, 205, 217, 217, 219, 219, 233, 233, 240, 240, 254, 254, 257, 257, 267, 267, 281, 281, 313, 313, 330, 330, 332, 332, 378, 378, 400, 400, 424, 424, 468, 468, 481, 481, 533, 533, 546, 546, 595, 595, 601, 601, 620, 620, 638, 638, 731, 731, 731, 731, 922, 922, 923, 923, 1216, 1216, 1256, 1256, 1274, 1274, 1349, 1349], "q = (0, 0, 1/2)": [51, 51, 75, 75, 85, 85, 110, 110, 134, 134, 135, 135, 158, 158, 161, 161, 169, 169, 181, 181, 191, 191, 195, 195, 225, 225, 231, 231, 234, 234, 250, 250, 254, 254, 257, 257, 260, 260, 278, 278, 291, 291, 301, 301, 343, 343, 384, 384, 401, 401, 424, 424, 468, 468, 495, 495, 523, 523, 553, 553, 596, 596, 599, 599, 627, 627, 628, 628, 731, 731, 731, 731, 921, 921, 924, 924, 1190, 1190, 1258, 1258, 1301, 1301, 1348, 1348], "q = (1/2, 0, 1/2)": [56, 56, 59, 59, 100, 100, 104, 104, 130, 130, 143, 143, 150, 150, 156, 156, 180, 180, 188, 188, 190, 190, 195, 195, 216, 216, 231, 231, 234, 234, 234, 234, 255, 255, 257, 257, 265, 265, 275, 275, 293, 293, 312, 312, 342, 342, 382, 382, 414, 414, 424, 424, 468, 468, 473, 473, 542, 542, 543, 543, 595, 595, 599, 599, 624, 624, 632, 632, 731, 731, 731, 731, 922, 922, 923, 923, 1204, 1204, 1244, 1244, 1304, 1304, 1345, 1345], "q = (0, 1/2, 0)": [113, 113, 121, 121, 129, 129, 159, 159, 163, 163, 166, 166, 181, 181, 187, 187, 194, 194, 199, 199, 222, 222, 229, 229, 235, 235, 240, 240, 257, 257, 267, 267, 274, 274, 282, 282, 298, 298, 299, 299, 313, 313, 327, 327, 335, 335, 336, 336, 392, 392, 394, 394, 470, 470, 474, 474, 543, 543, 552, 552, 588, 588, 595, 595, 611, 611, 620, 620, 765, 765, 767, 767, 914, 914, 916, 916, 1182, 1182, 1194, 1194, 1253, 1253, 1256, 1256], "q = (1/2, 1/2, 0)": [117, 117, 117, 117, 146, 146, 146, 146, 164, 164, 164, 164, 184, 184, 184, 184, 196, 196, 196, 196, 227, 227, 227, 227, 240, 240, 240, 240, 261, 261, 261, 261, 278, 278, 278, 278, 290, 290, 290, 290, 326, 326, 326, 326, 335, 335, 335, 335, 393, 393, 393, 393, 472, 472, 472, 472, 547, 547, 547, 547, 590, 590, 590, 590, 617, 617, 617, 617, 766, 766, 766, 766, 915, 915, 915, 915, 1188, 1188, 1188, 1188, 1254, 1254, 1254, 1254], "q = (0, 1/2, 1/2)": [123, 123, 133, 133, 149, 149, 154, 154, 159, 159, 160, 160, 175, 175, 180, 180, 200, 200, 201, 201, 214, 214, 230, 230, 246, 246, 248, 248, 260, 260, 262, 262, 278, 278, 280, 280, 286, 286, 292, 292, 303, 303, 315, 315, 342, 342, 350, 350, 392, 392, 395, 395, 466, 466, 472, 472, 544, 544, 561, 561, 590, 590, 592, 592, 611, 611, 620, 620, 765, 765, 766, 766, 914, 914, 916, 916, 1182, 1182, 1194, 1194, 1253, 1253, 1256, 1256], "q = (1/2, 1/2, 1/2)": [128, 128, 128, 128, 150, 150, 150, 150, 162, 162, 162, 162, 176, 176, 176, 176, 201, 201, 201, 201, 220, 220, 220, 220, 247, 247, 247, 247, 267, 267, 267, 267, 273, 273, 273, 273, 288, 288, 288, 288, 310, 310, 310, 310, 348, 348, 348, 348, 393, 393, 393, 393, 468, 468, 468, 468, 553, 553, 553, 553, 589, 589, 589, 589, 617, 617, 617, 617, 765, 765, 765, 765, 915, 915, 915, 915, 1188, 1188, 1188, 1188, 1254, 1254, 1254, 1254]}, "dispersion_cm-1": {"(ζ, 0, 0)": {"ζ = 0": [0, 0, 0, 71, 107, 108, 109, 119, 126, 126, 130, 142, 147, 150, 151, 164, 173, 176, 177, 184, 189, 196, 196, 203, 206, 208, 216, 219, 222, 236, 240, 241, 254, 255, 255, 257, 258, 272, 287, 298, 308, 312, 322, 326, 332, 334, 376, 386, 398, 405, 424, 425, 468, 468, 469, 490, 528, 537, 543, 546, 596, 596, 601, 602, 624, 629, 630, 631, 731, 731, 731, 731, 920, 922, 923, 924, 1202, 1234, 1260, 1264, 1265, 1275, 1328, 1364], "ζ = 1/4*": [24, 38, 57, 64, 97, 110, 116, 116, 122, 127, 127, 129, 140, 151, 156, 163, 167, 174, 177, 184, 188, 193, 201, 204, 206, 213, 217, 221, 221, 240, 241, 245, 254, 255, 256, 257, 257, 271, 282, 291, 310, 313, 324, 329, 333, 333, 376, 383, 398, 403, 424, 425, 468, 468, 472, 488, 530, 536, 545, 546, 595, 595, 601, 601, 621, 624, 635, 636, 731, 731, 731, 731, 921, 923, 923, 924, 1206, 1228, 1257, 1259, 1269, 1277, 1336, 1360], "ζ = 1/2": [46, 46, 73, 73, 107, 107, 112, 112, 122, 122, 125, 125, 135, 135, 158, 158, 169, 169, 183, 183, 186, 186, 205, 205, 217, 217, 219, 219, 233, 233, 240, 240, 254, 254, 257, 257, 267, 267, 281, 281, 313, 313, 330, 330, 332, 332, 378, 378, 400, 400, 424, 424, 468, 468, 481, 481, 533, 533, 546, 546, 595, 595, 601, 601, 620, 620, 638, 638, 731, 731, 731, 731, 922, 922, 923, 923, 1216, 1216, 1256, 1256, 1274, 1274, 1349, 1349]}, "(0, ζ, 0)": {"ζ = 0": [0, 0, 0, 71, 107, 108, 109, 119, 126, 126, 130, 143, 147, 150, 151, 164, 173, 176, 177, 189, 196, 196, 203, 206, 208, 215, 216, 219, 222, 236, 241, 242, 254, 255, 257, 258, 272, 274, 287, 307, 308, 312, 320, 322, 326, 332, 336, 376, 398, 405, 425, 468, 468, 469, 472, 491, 528, 537, 543, 546, 595, 596, 601, 602, 623, 629, 630, 631, 731, 731, 731, 759, 920, 922, 923, 924, 1182, 1202, 1234, 1260, 1265, 1275, 1328, 1346], "ζ = 1/4*": [79, 80, 101, 121, 123, 123, 136, 136, 147, 153, 153, 159, 169, 174, 175, 179, 194, 197, 201, 202, 206, 215, 218, 224, 228, 228, 234, 236, 242, 246, 249, 256, 257, 265, 267, 273, 277, 278, 289, 303, 308, 313, 316, 319, 328, 332, 335, 350, 388, 389, 432, 439, 460, 460, 481, 510, 513, 527, 545, 556, 592, 595, 595, 599, 614, 620, 622, 628, 748, 749, 751, 764, 914, 918, 918, 921, 1180, 1194, 1216, 1228, 1249, 1251, 1291, 1303], "ζ = 1/2": [113, 113, 121, 121, 129, 129, 159, 159, 163, 163, 166, 166, 181, 181, 187, 187, 194, 194, 199, 199, 222, 222, 229, 229, 235, 235, 240, 240, 257, 257, 267, 267, 274, 274, 282, 282, 298, 298, 299, 299, 313, 313, 327, 327, 335, 335, 336, 336, 392, 392, 394, 394, 470, 470, 474, 474, 543, 543, 552, 552, 588, 588, 595, 595, 611, 611, 620, 620, 765, 765, 767, 767, 914, 914, 916, 916, 1182, 1182, 1194, 1194, 1253, 1253, 1256, 1256]}, "(0, 0, ζ)": {"ζ = 0": [0, 0, 0, 71, 107, 108, 109, 119, 126, 127, 130, 142, 147, 150, 151, 164, 173, 176, 184, 189, 196, 196, 199, 203, 206, 216, 219, 219, 222, 240, 241, 251, 254, 255, 255, 257, 258, 272, 274, 287, 308, 312, 320, 322, 332, 336, 374, 376, 398, 405, 424, 425, 468, 468, 472, 491, 525, 537, 546, 557, 595, 596, 602, 602, 623, 630, 630, 631, 731, 731, 731, 731, 920, 923, 923, 924, 1182, 1202, 1253, 1260, 1275, 1328, 1346, 1346], "ζ = 1/4*": [27, 41, 51, 67, 99, 105, 105, 120, 121, 127, 136, 140, 152, 155, 156, 162, 170, 172, 186, 187, 190, 192, 198, 202, 212, 222, 223, 227, 229, 237, 239, 254, 254, 255, 257, 257, 258, 267, 274, 282, 302, 303, 305, 315, 337, 340, 379, 382, 399, 404, 424, 425, 468, 468, 478, 503, 515, 535, 549, 556, 594, 597, 600, 601, 624, 628, 630, 630, 731, 731, 731, 731, 921, 922, 924, 924, 1184, 1198, 1251, 1269, 1276, 1320, 1347, 1347], "ζ = 1/2": [51, 51, 75, 75, 85, 85, 110, 110, 134, 134, 135, 135, 158, 158, 161, 161, 169, 169, 181, 181, 191, 191, 195, 195, 225, 225, 231, 231, 234, 234, 250, 250, 254, 254, 257, 257, 260, 260, 278, 278, 291, 291, 301, 301, 343, 343, 384, 384, 401, 401, 424, 424, 468, 468, 495, 495, 523, 523, 553, 553, 596, 596, 599, 599, 627, 627, 628, 628, 731, 731, 731, 731, 921, 921, 924, 924, 1190, 1190, 1258, 1258, 1301, 1301, 1348, 1348]}}, "density_of_states": {"bin_width_cm-1": 100, "percent_of_modes": [3, 20, 25, 11, 7, 9, 5, 5, 0, 5, 0, 3, 6, 1]}, "mean_frequency_cm-1": 449, "mean_frequency_by_element_cm-1": {"Ca": 226, "Y": 199, "B": 884, "O": 459}, "debye_temperature_of_the_mean_frequency_K": 861, "widest_gap_cm-1": 255, "branch_groups": [{"branches": 60, "range_cm-1": [0, 561], "kinetic_energy_percent": {"O": 56, "Ca": 20, "Y": 20}}, {"branches": 4, "range_cm-1": [588, 602], "kinetic_energy_percent": {"O": 93}}, {"branches": 4, "range_cm-1": [611, 638], "kinetic_energy_percent": {"O": 93}}, {"branches": 4, "range_cm-1": [731, 767], "kinetic_energy_percent": {"B": 77, "O": 23}}, {"branches": 4, "range_cm-1": [913, 924], "kinetic_energy_percent": {"O": 100}}, {"branches": 8, "range_cm-1": [1179, 1364], "kinetic_energy_percent": {"B": 74, "O": 26}}], "zero_point_energy_meV_per_atom": 83.5, "vibrational_free_energy_meV_per_atom": {"50 K": 83, "100 K": 82, "200 K": 75, "298 K": 60, "600 K": -17, "1000 K": -172}, "vibrational_entropy_J_per_K_mol_atoms": {"50 K": 0.8, "100 K": 3.8, "200 K": 11.0, "298 K": 17.2, "600 K": 31.2, "1000 K": 42.9}, "isochoric_heat_capacity_J_per_K_mol_atoms": {"50 K": 2.1, "100 K": 7.1, "200 K": 13.8, "298 K": 17.4, "600 K": 22.0, "1000 K": 23.7}, "isochoric_specific_heat_at_298_K_J_per_g_K": 0.597, "mean_on_site_force_constant_N_per_m": {"Ca": 139, "Y": 265, "B": 598, "O": 269}, "rms_displacement_along_one_axis_at_298_K_Å": {"Ca": 0.08, "Y": 0.068, "B": 0.075, "O": 0.086}, "rms_displacement_along_one_axis_at_0_K_Å": {"Ca": 0.047, "Y": 0.035, "B": 0.053, "O": 0.057}, "rms_displacement_by_axis_at_298_K_Å": {"Ca": {"a": 0.075, "b": 0.081, "c": 0.084}, "Y": {"a": 0.067, "b": 0.065, "c": 0.071}, "B": {"a": 0.073, "b": 0.079, "c": 0.073}, "O": {"a": 0.079, "b": 0.096, "c": 0.084}}}, "ground_state": {"method": "r²SCAN", "program": "dft", "energy_above_hull_meV_per_atom": 0, "magnetic_order": "none"}, "notes_on_the_results": {"notes": ["The zone's boundary is listed only where a wave doubles the cell. The softest mode there has 50% of its kinetic energy on Y, 30% on O and 17% on Ca, and moves the atoms mostly along b."]}, "run_times": {"this_property": ["r²SCAN single point (28 atoms, 32 k-points): 17 s on 4 vCPUs (AMD EPYC).", "r²SCAN single point, 114 runs: from 6 s (28 atoms, 32 k-points) to 21 s (56 atoms, 16 k-points) on 16 vCPUs (AMD EPYC), summing to 27 min.", "r²SCAN DFPT permittivity and Born charges with their ground state (28 atoms, 32 k-points, further k-points of its own for the field's response): 62 s on 4 vCPUs (Intel Xeon 6975P-C).", "phonopy, phonon spectrum and thermal properties from given force constants (28 atoms): 7 s on 4 vCPUs (AMD EPYC).", "phonopy, phonon density of states from given force constants (28 atoms): 3 s on 4 vCPUs (AMD EPYC).", "phonopy, phonon dispersion from given force constants (28 atoms): 2 s on 4 vCPUs (AMD EPYC).", "Together these used 7.3 vCPU-hours."]}}